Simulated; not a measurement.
{"formula": "ZnCoP2O7", "space_group": "P2_1/c", "property": "a calculation that gave no result", "of": {"calculation": "the dielectric response"}, "method": {"name": "the dielectric response, for the crystal as relaxed in r²SCAN+U (U = 2.3 eV on Co)", "program": "dft"}, "notes": ["Perturbation theory here doesn't take r²SCAN+U with spin. So this calculation moves atoms for the vibrations and the Born charges, and takes the electronic permittivity from HSE06, or failing that from PBEsol. It also repeats the whole in PBEsol, for comparison.", "The remaining notes are on the crystal's structure and ground state.", "In our tests on oxides, the gap in r²SCAN with a U missed measured ones by 0.5 eV on average, and was about as often too wide as too narrow.", "r²SCAN+U can choose the wrong magnetic order, or give one to a crystal that really has none."], "caution": "The crystal's structure or ground state is in some doubt; see the notes after the results.", "structure": {"cell": {"a": 6.991, "b": 8.36, "c": 9.011, "beta": 113.16}, "sites": [["Zn", "4e", 0.1947, 0.058, 0.3161], ["Co", "4e", 0.2685, 0.0737, 0.8926], ["P", "4e", 0.0321, 0.7236, 0.9681], ["P", "4e", 0.4385, 0.7318, 0.258], ["O", "4e", 0.0179, 0.0899, 0.6566], ["O", "4e", 0.0543, 0.6135, 0.3997], ["O", "4e", 0.1237, 0.2317, 0.4515], ["O", "4e", 0.2493, 0.6692, 0.0999], ["O", "4e", 0.3803, 0.2398, 0.2965], ["O", "4e", 0.385, 0.61, 0.8097], ["O", "4e", 0.474, 0.5985, 0.3818]], "relaxed_in": "r²SCAN+U (U = 2.3 eV on Co)", "starting_structure": "a calculated one from the Materials Project"}, "ground_state": {"method": "r²SCAN+U", "program": "dft", "energy_above_hull_meV_per_atom": 0, "magnetic_order": "antiferromagnetic"}, "notes_on_the_results": {"notes": ["It was stopped before it finished.", "The remaining notes are on the crystal's structure and ground state.", "Learned potentials relaxed some other structures of this formula and put them higher, and DFT didn't calculate them, so one may still be lower."]}, "run_times": {"this_calculation": ["r²SCAN+U finite-difference Γ-point phonons with their ground state, unfinished (44 atoms, 24 k-points, spin-polarised): 5.0 h on 16 vCPUs (AMD EPYC)."]}}